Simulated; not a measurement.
{"formula": "Sb2Te3", "space_group": "C2/m", "property": "optical response and colour of a metal", "method": {"name": "r²SCAN+rVV10", "program": "dft", "known_error": "In our tests on 21 metals, its reflectance near 633 nm missed the measured one by 4 percentage points in the median, but by 19 to 28 in copper, TiN and AuAl₂, and in an earlier test by 38 in VN."}, "notes": ["The spectrum is that of independent particles, without local fields or spin–orbit coupling. The free electrons' damping isn't calculated, but taken as 0.1 eV. The transitions between bands are smeared by 0.1 eV, and their lifetimes, which would smooth peaks and dips, are left out.", "A reflectance is a flat surface's at normal incidence, and the colour is that of its mirror reflection in daylight. They and ε are means over polarisations. The film is free-standing and has that mean ε, and the sunlight is AM1.5G. The sphere is far smaller than the wavelength, and a value for a range is a mean over photon energy.", "The lowest plasmon is taken as the first energy at which ε₁ rises through zero with an ε₂ under 2, or under 5 if that zero is sharp. The strongest peak of energy loss can lie far higher."], "caution": "Some of these results are doubtful; see the notes after them.", "structure": {"cell": {"a": 23.484, "b": 4.287, "c": 6.31, "beta": 90.14}, "sites": [["Sb", "4i", 0.0019, 0, 0.25], ["Sb", "4i", 0.2037, 0, 0.2498], ["Te", "4i", 0.2059, 0, 0.7501], ["Te", "4i", 0.395, 0, 0.7491], ["Te", "4i", 0.4146, 0, 0.2492]], "relaxed_in": "r²SCAN+rVV10", "starting_structure": "a calculated one from the Alexandria database"}, "values": {"unscreened_plasma_energy_of_free_electrons_eV": 5.87, "least_unscreened_plasma_energy_over_polarisations_eV": 1.19, "polarisation_of_plasmon_and_onset": "in the direction in which the crystal conducts best", "lowest_plasmon_eV": 5.98, "interband_onset_eV": null, "reflectance_percent": {"450 nm": 82, "550 nm": 80, "633 nm": 78, "650 nm": 78}, "permittivity_at_633_nm": {"ε1": -21, "ε2": 36}, "interband_ε2": {"0.5 eV": 16, "0.75 eV": 39, "1 eV": 52, "1.25 eV": 71, "1.5 eV": 45, "2 eV": 34, "3 eV": 7.7, "5 eV": 2.1}, "plasmonic_quality_−ε1/ε2_at_633_nm": 0.57, "colour_CIELAB": {"L*": 92, "a*": 0, "b*": -2, "C*": 2}, "sunlight_absorbed_by_an_opaque_piece_percent": 21, "daylight_through_a_10_nm_film_percent": 12, "width_of_hyperbolic_range_eV": 0.77, "absorption_of_a_small_sphere_in_water_um2_per_um3": {"400 to 700 nm": 6.8, "700 to 1350 nm": 1.6}, "mean_interband_ε2_from_800_to_2500_nm": 48}, "ground_state": {"method": "r²SCAN+rVV10", "program": "dft", "energy_above_hull_meV_per_atom": 78, "magnetic_order": "none"}, "notes_on_the_results": {"notes": ["The free electrons' plasma energy is 5.87 eV (10.0 along c, 1.5 along b and 1.2 along a). The plasmon is given for light polarised in the direction in which the crystal conducts best. That polarisation's ε₁ first rises through zero at 5.69 eV, but with an ε₂ of 2.4 that is too damped to count as a plasmon. With such a loss a zero counts only if its width is under a fifth of its energy, and this one's width is more than that energy. The lowest zero that is sharp, or has little loss, is the plasmon at 5.98 eV.", "Up to 8 eV, the mean ε₂ of the transitions between bands has local peaks of 72 at 1.2 eV and 6.4 at 7.2 eV. For light polarised in the direction in which the crystal conducts best, the ε₂ of the transitions between bands is already over 1 at 0.3 eV, the lowest energy that is looked at, so no onset is given. A clear window, in which it stays under 1 just above the plasmon, is looked for only where the plasmon lies under 5 eV.", "At 633 nm, by axis, ε is −28 + 10i along c, −19 + 42i along b and −14 + 57i along a. Depending on the polarisation, the reflectance runs from 73 to 89%, a contrast of 16 points.", "Between 0.5 and 5 eV, a small sphere of it in water absorbs with its most prominent peak at 4.76 eV, where its cross-section for each volume is 193 μm² per μm³ and ε is −4.2 + 2.1i for the polarisation that absorbs most. The sphere's plasmon needs ε₁ near −3.5 and a small ε₂.", "From 0.3 eV, the lowest energy that is looked at, to 1.07 eV the crystal is hyperbolic: ε₁ is negative for one polarisation and positive for another, and in both larger in size than ε₂. The loss matters least at 0.51 eV, where ε is −356 + 89i along c and 74 + 19i along b. Its upper end is set by the positive ε₁, and just beyond it ε is 72 + 73i along a.", "Its free electrons move almost only along one direction. Such a metal often opens a gap by a Peierls distortion, which needs a larger cell or less symmetry than the relaxation allows.", "The remaining notes are on the crystal's structure and ground state.", "The crystal's structure is within 0.1 Å of space group Cmcm.", "Started from a learned potential's guess instead, DFT relaxes the crystal into another form, with space group C2/m and 32.12 Å³ per atom, which is 7 meV per atom lower.", "The crystal lies 78 meV per atom above another structure of this formula, a measured one (COD 9007590) in space group R-3m, whose strongest bonds, judged by their lengths, form layers."]}, "run_times": {"this_property": ["r²SCAN+rVV10 single point with independent-particle optics (10 atoms, 200 k-points, 86 empty bands): 39 min on 16 vCPUs (AMD EPYC)."]}}